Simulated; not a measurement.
{"formula": "BiSF", "space_group": "Pnma", "property": "lattice thermal conductivity", "of": {"temperature_K": 600}, "method": {"name": "the phonons' Boltzmann equation with three-phonon, four-phonon and isotope scattering, and wave-like tunnelling between branches, on forces from r²SCAN+rVV10", "program": "The DFT code, phono3py 4.13 and FourPhonon 1.3, with our own scripts for the force constants", "known_error": "In our tests near 300 K, some in PBEsol, crystals that were too anharmonic for this method or had imaginary modes came out at 0.3 to 4 times the measured value."}, "notes": ["The crystal is taken as perfectly ordered, and any mixing of its elements on one kind of site, as in a solid solution, would usually lower the conductivity, and greatly if their masses differ widely.", "Wavevectors q are in the reciprocal axes of the conventional cell.", "The vibrations are calculated without spin–orbit coupling, which can shift them with such heavy atoms.", "The remaining notes are on the crystal's structure and ground state.", "Without spin–orbit coupling, the gap in r²SCAN+rVV10 of a compound of Pb, Bi or Po can be far wider than the real one, as it is in PbTe and Bi₂Te₃.", "With spin–orbit coupling a gap in r²SCAN+rVV10 is usually too narrow, so it needn't be nearer the real one than the gap without."], "caution": "Some of these results are doubtful; see the notes after them.", "structure": {"cell": {"a": 6.697, "b": 3.915, "c": 8.539}, "sites": [["Bi", "4c", 0.244, 0.25, 0.0888], ["S", "4c", 0.0314, 0.25, 0.8259], ["F", "4c", 0.1333, 0.25, 0.4541]], "relaxed_in": "r²SCAN+rVV10", "starting_structure": "a calculated one from the Alexandria database"}, "values": {"conductivity_W_per_m_K": null}, "ground_state": {"method": "r²SCAN+rVV10", "program": "dft", "energy_above_hull_meV_per_atom": 3, "magnetic_order": "none"}, "notes_on_the_results": {"notes": ["The conductivity isn't settled, since at 600 K the calculated widths of its phonons are on average 17.8% of their frequencies, counting none as over 100%, and we trust this perturbation theory only up to 8%. The fitted force constants give no imaginary phonon.", "Much of the heat would pass by tunnelling between modes, which this method overestimates in a crystal of weakly bound layers, chains or molecules. The solution itself came to 0.88 W/(m K), as a mean over directions. That and the figures below may be far off, and count as no values. In our tests, crystals that were too anharmonic mostly came out at 0.4 to 0.9 times their measured conductivities, but CuI at 4 times. The force constants were fitted to the forces in 118 randomly displaced supercells, with Born charges found by perturbation theory with r²SCAN.", "By direction, the solution came to 0.87 W/(m K) along a, 1.32 along b and 0.46 along c. The lowest isn't settled, since much of it is tunnelling between modes, which this method overestimates across weakly bound layers or chains.", "The heat capacity is 2.18 MJ/(m³ K). In displacements as large as classical thermal motion's, the cubic forces are 25% of the harmonic ones. The strongest bonds set that figure, which says little of a loosely held atom. Over all the modes, most of which carry little heat, the phonons' widths are on average 17.8% of their frequencies. Four-phonon collisions make 31% of the scattering of those that carry the heat.", "Half of the heat is carried by phonons below 53 cm⁻¹, and nine tenths below 180, in a spectrum that reaches 330. Half is carried by free paths of over 1.3 nm, in modes that hold 3.8% of the heat capacity. Half is carried by phonons that are faster than 1.8 km/s, and half by those that live longer than 0.94 ps. These medians follow whichever modes still carry the heat, so more scattering can raise them.", "By frequency, in steps of 25 cm⁻¹ from zero, the shares of the heat are 23, 26, 16, 8, 7, 5, 5, 3, 3 and 2%, with 3% above 250. By branch, counted from the lowest at each wavevector, the first 6 carry 20, 11, 13, 2, 2 and 3%, and the other 30 together 49%.", "These are the 8 modes with the largest shares of the heat on this mesh of 637 wavevectors, each with its number of equivalent wavevectors, its frequency, speed and lifetime, and their joint share: branch 3 at q = (0, 1/13, 0), ×2, 27 cm⁻¹, 4.0 km/s, 9.6 ps, 3.6%; branch 3 at q = (0, 1/13, 1/7), ×4, 30 cm⁻¹, 3.4 km/s, 6.0 ps, 2.7%; branch 1 at q = (1/7, 1/13, 0), ×4, 20 cm⁻¹, 2.0 km/s, 12 ps, 2.0%; branch 1 at q = (0, 1/13, 0), ×2, 14 cm⁻¹, 2.0 km/s, 20 ps, 2.0%; branch 1 at q = (1/7, 0, 1/7), ×4, 15 cm⁻¹, 1.9 km/s, 13 ps, 1.9%; branch 1 at q = (0, 1/13, 1/7), ×4, 17 cm⁻¹, 1.8 km/s, 15 ps, 1.9%; branch 3 at q = (1/7, 0, 0), ×2, 26 cm⁻¹, 3.3 km/s, 6.1 ps, 1.8%; branch 1 at q = (1/7, 0, 0), ×2, 16 cm⁻¹, 2.1 km/s, 14 ps, 1.8%. The modes nearest Γ also stand for the longer waves that the mesh misses, so their shares, and those of the lowest frequencies, depend on the mesh. The four-phonon rates are sampled at random, so the lifetime and share of a mode that is scattered mostly that way can be far off.", "It would be 28% higher without four-phonon scattering, the same with one isotope of each element, and 1% lower by relaxation times, which treat every collision as resisting the flow. Tunnelling between modes gives 47% of it, or 0.42 W/(m K), which is left out of the shares of the heat above. Our own correction for the longest sound waves, which phono3py's mesh samples poorly, gives 6% of the conductivity. In grains of 100 nm, whose walls scatter every phonon, it is 0.84 W/(m K), or 95% as much. That includes 0.42 W/(m K) of tunnelling, which was calculated again with the walls' scattering added to the modes' widths. Of the heat in those grains, tunnelling aside, half is carried below 60 cm⁻¹ and nine tenths below 185, and the lowest three branches carry 39%. Tunnelling isn't calculated again for the mean values without four-phonon scattering and with one isotope of each element, but is held at 0.42 W/(m K).", "By the fitted force constants, the lowest optical mode at Γ is 33 cm⁻¹, moving the atoms mostly along b, with 100% of its kinetic energy on Bi; and the lowest mode of the waves that double the cell, at q = (0, 0, 1/2), is 28 cm⁻¹, moving the atoms mostly along b, with 96% of its kinetic energy on Bi. Under 40 cm⁻¹ the fit can be off by tens of cm⁻¹, and can hide a weak instability. A mode can be low because its atoms are heavy, so these shares needn't show which atom is held most loosely.", "At 600 K its phonons are strongly damped. Heat then also shifts their frequencies, which is left out, and can change the value by a third or more.", "A separate calculation of its harmonic spectrum, by frozen waves, found no imaginary mode at its own wavevectors."]}, "run_times": {"this_property": ["Drawing of randomly displaced supercells: 2 s on 4 vCPUs (AMD EPYC).", "r²SCAN+rVV10 single point, 120 runs: from 5 s (48 atoms, 4 k-points) to 17 s (60 atoms, 2×2×2 k-mesh) on 16 vCPUs (AMD EPYC), summing to 20 min.", "r²SCAN+rVV10 single point, 2 runs (36 atoms, 4 k-points): 13 to 14 s each on 4 vCPUs (AMD EPYC).", "r²SCAN DFPT permittivity and Born charges with their ground state (12 atoms, 72 k-points, further k-points of its own for the field's response): 20 s on 16 vCPUs (AMD EPYC).", "phono3py and FourPhonon, phonon Boltzmann transport with three-phonon scattering and randomly sampled four-phonon processes, after a fit of force constants to given forces (12 atoms, 637 three-phonon q-points): 3.6 min on 16 vCPUs (AMD EPYC).", "Together these used 6.3 vCPU-hours."]}}